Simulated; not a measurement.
{"formula": "InSeCl", "space_group": "P2_1/c", "property": "effective masses", "method": {"name": "r²SCAN+rVV10 without spin–orbit coupling or phonons, as the bare bands' conductivity masses, averaged over each edge's carriers at 300 K", "program": "The DFT code and BoltzTraP2 26.3.1", "known_error": "In our tests against HSE06 with spin–orbit coupling, r²SCAN's mean masses were 8% off for the electrons of 12 semiconductors and 13% off for the holes of nine, which were mostly too light."}, "notes": ["The layers lie in the bc plane.", "A carrier's mass is the harmonic mean over directions.", "The distance to the next band is the least at one k-point, among the states within 0.1 eV of the edge.", "Spin–orbit coupling on its heavy atoms can change the masses markedly.", "Coordinates of k are in the reciprocal axes of the conventional cell.", "The remaining notes are on the crystal's structure and ground state.", "The gap in r²SCAN+rVV10 is typically 20 to 30% too narrow, by our tests."], "caution": "Some of these results are doubtful; see the notes after them.", "values": {"electron_mass_mₑ": 0.63, "electron_masses_by_direction_mₑ": {"at 8° from the normal to the ab plane": 0.53, "along b": 0.65, "at 8° from a": 0.76}, "electron_mass_within_layers_mₑ": 0.59, "electron_density_of_states_mass_mₑ": 1.2, "effective_density_of_conduction_states_at_300_K_per_cm3": 3.2e+19, "conduction_bottom_at": "zone-boundary point k = (0.5, 0, −0.5)", "distance_to_the_next_conduction_band_eV": 0.0, "hole_mass_mₑ": 2.9, "hole_masses_by_direction_mₑ": {"at 2° from a": 1.2, "at 2° from the normal to the ab plane": 7.9, "along b": 14}, "hole_mass_within_layers_mₑ": 6.2, "hole_density_of_states_mass_mₑ": 7.9, "effective_density_of_valence_states_at_300_K_per_cm3": 5.6e+20, "valence_top_at": "near k = (0.04, 0, 0.22)", "distance_to_the_next_valence_band_eV": 0.0}, "structure": {"cell": {"a": 6.665, "b": 7.503, "c": 6.893, "beta": 112.88}, "sites": [["In", "4e", -0.0278, 0.1257, 0.2659], ["Se", "4e", 0.2496, 0.6199, 0.9823], ["Cl", "4e", 0.2456, 0.1232, 0.0096]], "relaxed_in": "r²SCAN+rVV10", "starting_structure": "a calculated one, made by putting other elements into a structure from the Materials Project or the Crystallography Open Database and relaxing it with the learned potential PET-OMat"}, "ground_state": {"method": "r²SCAN+rVV10", "program": "dft", "energy_above_hull_meV_per_atom": 0, "magnetic_order": "none"}, "notes_on_the_results": {"notes": ["Two bands meet at the conduction bottom, to within 5 meV.", "HSE06 puts the conduction bottom at Γ, so the electrons' masses may differ from these.", "HSE06 puts the valence top at Γ, so the holes' masses may differ from these.", "With spin–orbit coupling the valence top is at Γ, so the holes' masses may differ from these.", "The remaining notes are on the crystal's structure and ground state.", "The crystal's relaxation moved far from the starting structure."]}, "run_times": {"this_property": ["r²SCAN+rVV10 single point with band energies, 6 runs (12 atoms, 36 k-points): from 6 s (bands at 62 k-points) to 20 s (bands at 320 k-points) on 16 vCPUs, summing to 76 s.", "r²SCAN+rVV10 single point with band energies (12 atoms, 36 k-points, bands at 2 k-points): 14 s on 4 vCPUs (Intel Xeon).", "BoltzTraP2, band interpolation and Boltzmann transport (12 atoms, 6 bands, 659 irreducible k-points): 26 s on 4 vCPUs (AMD EPYC).", "Together these used 23 vCPU-minutes."]}}